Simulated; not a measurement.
{"formula": "Li3Ni2RuO6", "space_group": "C2/m", "property": "magnetic ground state among collinear orders", "method": {"name": "r²SCAN+U (U = 2.4 eV on Ni)", "program": "dft", "known_error": "On oxides and halides with a U in our tests, it told rightly whether a magnet has a net moment or is an antiferromagnet in 158 of 184, missed measured ordered moments by 0.3 μB on average, and gave an order to 10 of 11 that really have none. Its competing phases and elements may have used any of our builds. Put on one zero, their energies agreed within 0.13 meV per atom in nine of ten, but about one magnetic run in fifty ended in another state."}, "notes": ["The moments are spins alone, and a site's is that within a sphere whose radius is about 0.4 of its atom's shortest bond. That holds only a third to three quarters of a 4d or 5d ion's spin.", "A label such as O1 counts that element's sites, in the structure's order."], "caution": "Some of these results are doubtful; see the notes after them.", "values": {"magnetic_order": "antiferromagnetic", "kind_of_order_is_decided_in_this_method": true, "net_moment_μB_per_formula_unit": 0.0, "site_moments_μB": {"Ni": [1.64, -1.64], "Ru": [1.6, -1.6], "O1": [0.04, -0.04]}, "list_of_orders": [{"order": "the ground state's order (spins opposed in all of the Ni–Ru pairs at 2.95 Å, none at 5.10 Å and 2/5 of the Ni–Ni pairs at 5.10 Å)", "energy_meV_per_magnetic_atom": -31}, {"order": "Ni opposed to Ru (spins opposed in all of the Ni–Ru pairs at 2.95 Å, all at 5.10 Å and none of the Ni–Ni pairs at 5.10 Å)", "energy_meV_per_magnetic_atom": -30}, {"order": "spins opposed in 2/3 of the Ni–Ru pairs at 2.95 Å, none at 5.10 Å and 3/5 of the Ni–Ni pairs at 5.10 Å", "energy_meV_per_magnetic_atom": -24}, {"order": "parallel spins", "energy_meV_per_magnetic_atom": 0}]}, "structure": {"cell": {"a": 5.123, "b": 8.864, "c": 5.071, "beta": 109.84}, "sites": [["Li", "2a", 0, 0, 0], ["Li", "4g", 0, 0.3313, 0], ["Ni", "4h", 0, 0.1667, 0.5], ["Ru", "2d", 0, 0.5, 0.5], ["O", "4i", 0.2591, 0, 0.7288], ["O", "8j", 0.2366, 0.341, 0.733]], "relaxed_in": "r²SCAN+U (U = 2.4 eV on Ni)", "starting_structure": "a calculated one from the Alexandria database"}, "ground_state": {"method": "r²SCAN+U", "program": "dft", "energy_above_hull_meV_per_atom": 0}, "notes_on_the_results": {"notes": ["By their coarse meshes of k-points, the list's energies can be several meV off.", "Spins are opposed in all of the Ni–Ru pairs at 2.96 Å.", "This is the lowest state found from 14 collinear starts. The list's distances and energies, per Ni or Ru atom, are from rougher runs with fewer k-points, on the structure relaxed from parallel spins. With the two compared states relaxed and with the full k-points, this state lies 37 meV per Ni or Ru atom below parallel spins. The list leaves out further states, from −24 up.", "The crystal has moments on Ru, which has no U, and in our tests on such compounds the gap in r²SCAN+U was typically a third of HSE06's.", "The ground state leaves out spin–orbit coupling, which is strong on Ru, and can change or remove the moments, and with them the order and any gap."]}}